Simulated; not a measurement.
{"formula": "LaAu6Al3", "space_group": "P1", "property": "plasma frequency and Fermi velocity", "method": {"name": "r²SCAN", "program": "The DFT code and BoltzTraP2 26.3.1", "known_error": "In our tests on 28 metals, its plasma frequencies missed the measured ones by 13% in the median and were mostly too high, most of all in the magnets Fe and FeSn, at 1.7 and 2.6 times the measured."}, "notes": ["BoltzTraP2 interpolated the bands from 4200 irreducible k-points. The sums over the Fermi surface are at 300 K, without spin–orbit coupling. The plasma frequency is Drude's, unscreened. All electrons are taken to have one mean free path λ, which isn't calculated. Correlations that make electrons heavier are left out."], "structure": {"cell": {"a": 5.222, "b": 6.029, "c": 7.057, "alpha": 66.91, "beta": 77.78, "gamma": 74.6}, "sites": [["La", "1a", 0, 0, 0], ["Au", "1a", 0.0366, 0.0128, 0.4907], ["Au", "1a", 0.1577, 0.5462, 0.8399], ["Au", "1a", 0.5342, 0.1426, 0.7411], ["Au", "1a", 0.5761, 0.9848, 0.3748], ["Au", "1a", 0.7303, 0.4768, 0.1794], ["Au", "1a", 0.9196, 0.4979, 0.5273], ["Al", "1a", 0.2599, 0.3825, 0.2135], ["Al", "1a", 0.3901, 0.6056, 0.4624], ["Al", "1a", 0.6111, 0.678, 0.8087]], "relaxed_in": "r²SCAN", "starting_structure": "a calculated one from the Alexandria database"}, "values": {"plasma_frequency_eV": 3.91, "rms_fermi_velocity_1e5_m_per_s": 6.17, "resistivity_times_mean_free_path_1e-16_ohm_m2": 21.1, "lowest_plasma_frequency_eV": 3.24, "highest_plasma_frequency_eV": 4.41, "resistivity_times_mean_free_path_along_best_axis_1e-16_ohm_m2": 16.4, "resistivity_times_mean_free_path_along_worst_axis_1e-16_ohm_m2": 30.8}, "ground_state": {"method": "r²SCAN", "program": "dft", "energy_above_hull_meV_per_atom": 46, "magnetic_order": "none"}, "notes_on_the_results": {"notes": ["The plasma frequency is 4.41 eV at 8° from b, 3.98 at 13° from the normal to the bc plane and 3.24 at 18° from the normal to the ab plane, with a root mean square of 3.91. On their own k-mesh, these sums have 0.30 states per eV and atom at the Fermi level.", "The resistivity times λ is 16.4 × 10⁻¹⁶ Ω m² at 9° from b, 20.6 at 10° from the normal to the bc plane and 30.8 at 12° from the normal to the ab plane, with a harmonic mean of 21.1."]}, "run_times": {"this_property": ["r²SCAN single point with band energies, 9 runs (10 atoms, 240 k-points): from 25 s (bands at 190 k-points) to 2.4 min (bands at 1,400 k-points) on 16 vCPUs, summing to 8.8 min.", "BoltzTraP2, band interpolation and Boltzmann transport, 3 runs (10 atoms, 4 bands): from 5 s (190 irreducible k-points) to 18 s (1,486 irreducible k-points) on 4 vCPUs (AMD EPYC), summing to 29 s.", "BoltzTraP2, band interpolation and Boltzmann transport (10 atoms, 4 bands, 4,200 irreducible k-points): 39 s on 32 vCPUs (AMD EPYC).", "Together these used 2.7 vCPU-hours."]}}